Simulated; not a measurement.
{"material": "W(110) on Y₂SiO₅(001) (X2 oxyorthosilicate structure)", "family": "metal films on oxides and halides", "design": {"metal": "W(110)", "substrate": "Y2SiO5(001)"}, "interface": "W(110) on Y₂SiO₅(001) (X2 oxyorthosilicate structure)", "metal_structure": "bcc", "model": "A clean film on a clean face, at 0 K. It is strained to a common cell with at least six of its atoms to a layer, and never to a smaller one or a multiple of that, even where the two lattices match, so it usually meets the face at many different sites. The work of adhesion is the work to part them, or twice the metal's surface energy if that is less. The contact angle follows from it by the Young–Dupré equation.", "method": "r²SCAN+rVV10 with PAW at 450 eV, in the DFT code. The learned potential PET-MAD searched for the face's reconstruction and the film's placing, and DFT relaxed the lowest that it found, with the ceramic's lower half held and the film's outer layers rigid. There is no dipole correction. Each material's crystal and surface energy, and an insulator's band edges, were calculated once beforehand, and aren't among this design's timed runs.", "check_against_measurements": {"summary": "The work of adhesion was compared with published wetting, mostly read at second hand (Harding 1970, Ogino 1973, Li 1992, Gladkikh 2015, and others). Nearly all is of liquid drops, whose works were divided by 0.78, the median ratio of the liquids' measured tensions to the calculated surface energies. On 46 pairs, changes were 0.73 J/m² off, against 0.84 for predicting none, but changes of substrate alone were no better than predicting none, and Fe, Co and Ni on silica came out about 1 J/m² too low. So the least change is supported only for a change of metal. A single contact angle, fitted to all pairs, does better, at 0.60. Pairs that reacted in the laboratory were left out, though some are allowed here, such as Ti on MgO. The angle was not scored, and the height and the barrier are unchecked. Three pairs that were found later, on Y₂O₃ and BaTiO₃, were missed by 0.4 to 0.6 J/m², and leave those figures nearly as they are. Only 16 of the listed crystals were compared, so the rest are unchecked, as are films of Sb, Bi and compounds.", "properties": {"work of adhesion": {"bar": "missed, with an error in a change of 0.73 J/m² where at most 0.45 was allowed, and 73% of signs right where 80% were needed", "least_change_taken_as_resolved": "0.8 J/m²"}}, "failed": {"a work of adhesion's change between two substrates": "an error in a change of 0.68 J/m², against a bar of 0.45 and 0.60 for predicting no change"}}, "work_of_adhesion_J_per_m2": 1.46, "work_to_part_J_per_m2": 1.46, "work_to_part_before_sides_relax_J_per_m2": 2.4, "work_to_part_by_PET_MAD_J_per_m2": 1.12, "given_back_as_sides_relax_J_per_m2": {"film": 0.52, "ceramic": 0.41}, "contact_angle_degrees": 129, "metal_surface_energy_J_per_m2": 3.91, "ceramic_surface_energy_mean_of_both_faces_J_per_m2": 1.57, "first_layer_above_highest_ceramic_atom_angstrom": 2.31, "first_layer_to_nearest_ceramic_atom": {"W–Y": {"least_angstrom": 2.91, "mean_angstrom": 3.52, "film_atoms": 7, "film_atoms_near_the_least": 2, "near_means_within_angstrom": 0.35}, "W–O": {"least_angstrom": 1.92, "mean_angstrom": 3.11, "film_atoms": 7, "film_atoms_near_the_least": 2, "near_means_within_angstrom": 0.35}, "W–Si": {"least_angstrom": 3.58, "mean_angstrom": 4.43, "film_atoms": 7, "film_atoms_near_the_least": 2, "near_means_within_angstrom": 0.35}}, "in_the_top_angstrom_of_a_cell_of_the_bare_face": "4 O and 1 Y", "area_angstrom2": 48.2, "film_principal_strains": [0.028, -0.0521], "angle_as_laid_between_film_shortest_in_plane_bond_and_face_shortest_repeat_degrees": 23.3, "k_mesh": [4, 4, 1], "electron_barrier_with_HSE06_edges_eV": 2.98, "ceramic_HSE06_gap_on_its_mesh_eV": 6.59, "barrier_range_over_the_middle_atoms_eV": 0.75, "barrier_definition": "The bulk's HSE06 conduction edge, lined up on the electrostatic potential at the slab's middle atoms, less the slab's r²SCAN+rVV10 Fermi level. The range is the span of those atoms' line-ups. That span is between single sites of a thin, relaxed slab, and isn't the mean's error. In 173 test designs the innermost atoms alone moved the mean by at most about 0.25 eV.", "bulk_HSE06_and_r2SCAN_edges_seconds_on_16_CPUs": 223, "crystals": ["Y₂SiO₅ is indexed in C2/c, with a = 14.403 Å, b = 6.693 Å, c = 10.373 Å, β = 122.2°, as DFT relaxed it. It started from the Crystallography Open Database's entry 1542007, which PET-MAD relaxed first."], "structure_relaxed_by_PET_MAD": {"cell_angstrom": [[-2.82, 6.069, 0.0], [-7.941, 0.0, 0.0], [0.0, 0.0, 27.757]], "elements": ["Y", "O", "O", "O", "Y", "O", "O", "Si", "Si", "O", "O", "Y", "O", "O", "O", "Y", "Y", "O", "O", "O", "Y", "O", "O", "Si", "Si", "O", "O", "Y", "O", "O", "O", "Y", "W", "W", "W", "W", "W", "W", "W", "W", "W", "W", "W", "W", "W", "W", "W", "W", "W", "W", "W", "W", "W", "W", "W", "W", "W", "W", "W", "W"], "positions_angstrom": [[-9.522, 5.011, 5.669], [-3.826, 5.822, 5.5], [-8.597, 3.099, 5.752], [-5.97, 0.931, 6.25], [-2.025, 1.644, 6.514], [-5.805, 4.149, 6.462], [-3.113, 3.674, 6.711], [-4.363, 4.751, 6.63], [-5.326, 0.547, 7.696], [-8.538, 4.999, 7.769], [-3.75, 0.838, 7.824], [-7.203, 3.062, 7.683], [-4.141, 5.596, 8.027], [-1.316, 2.332, 8.432], [-6.22, 1.272, 8.832], [-2.437, 4.365, 9.018], [-2.315, 0.807, 9.641], [-6.514, 3.882, 9.627], [-3.411, 2.805, 10.384], [-3.368, 5.686, 10.613], [-5.51, 2.158, 10.913], [-8.904, 4.248, 10.869], [-4.22, 0.138, 10.889], [-7.33, 4.579, 10.834], [-0.322, 0.377, 12.032], [-1.681, 1.313, 12.03], [-6.892, 1.108, 12.243], [-2.455, 3.386, 12.32], [-6.468, 4.04, 12.121], [-4.216, 2.125, 13.128], [-3.508, 5.262, 13.159], [-3.209, -0.062, 12.996], [-12.11, 9.342, 15.584], [-11.241, 5.025, 15.272], [-13.138, 6.774, 15.718], [-14.227, 4.108, 15.617], [-15.105, 8.399, 15.025], [-16.184, 5.815, 15.594], [-10.119, 7.612, 15.568], [-7.779, 3.684, 17.786], [-9.73, 5.416, 17.758], [-11.647, 7.149, 17.779], [-12.713, 4.528, 17.736], [-13.614, 8.926, 17.747], [-14.674, 6.312, 17.78], [-16.603, 8.019, 17.751], [-12.104, 9.327, 20.021], [-11.224, 4.992, 20.021], [-13.164, 6.726, 20.021], [-14.224, 4.125, 20.021], [-15.104, 8.46, 20.021], [-16.164, 5.859, 20.021], [-10.164, 7.593, 20.021], [-7.784, 3.691, 22.257], [-9.724, 5.426, 22.257], [-11.664, 7.16, 22.257], [-12.724, 4.558, 22.257], [-13.604, 8.894, 22.257], [-14.664, 6.293, 22.257], [-16.604, 8.027, 22.257]]}, "structure_relaxed_by_DFT": {"cell_angstrom": [[-2.82, 6.069, 0.0], [-7.941, 0.0, 0.0], [0.0, 0.0, 27.757]], "elements": ["Y", "O", "O", "O", "Y", "O", "O", "Si", "Si", "O", "O", "Y", "O", "O", "O", "Y", "Y", "O", "O", "O", "Y", "O", "O", "Si", "Si", "O", "O", "Y", "O", "O", "O", "Y", "W", "W", "W", "W", "W", "W", "W", "W", "W", "W", "W", "W", "W", "W", "W", "W", "W", "W", "W", "W", "W", "W", "W", "W", "W", "W", "W", "W"], "positions_angstrom": [[-9.522, 5.011, 5.669], [-3.826, 5.822, 5.5], [-8.597, 3.099, 5.752], [-5.97, 0.931, 6.25], [-2.025, 1.644, 6.514], [-5.805, 4.149, 6.462], [-3.113, 3.674, 6.711], [-4.363, 4.751, 6.63], [-5.326, 0.547, 7.696], [-8.538, 4.999, 7.769], [-3.75, 0.838, 7.824], [-7.203, 3.062, 7.683], [-4.141, 5.596, 8.027], [-1.316, 2.332, 8.432], [-6.22, 1.272, 8.832], [-2.437, 4.365, 9.018], [-2.323, 0.806, 9.635], [-6.508, 3.892, 9.621], [-3.404, 2.804, 10.369], [-3.388, 5.654, 10.595], [-5.497, 2.174, 10.916], [-8.896, 4.246, 10.846], [-4.222, 0.147, 10.879], [-7.324, 4.588, 10.83], [-0.329, 0.367, 12.0], [-1.672, 1.323, 11.971], [-6.886, 1.079, 12.193], [-2.435, 3.393, 12.298], [-6.467, 4.056, 12.123], [-4.22, 2.146, 13.113], [-3.533, 5.273, 13.138], [-3.186, -0.045, 12.973], [-12.121, 9.341, 15.534], [-11.241, 5.009, 15.285], [-13.155, 6.779, 15.667], [-14.266, 4.081, 15.556], [-15.106, 8.411, 15.021], [-16.197, 5.823, 15.556], [-10.166, 7.599, 15.543], [-7.782, 3.687, 17.725], [-9.732, 5.416, 17.709], [-11.657, 7.154, 17.729], [-12.717, 4.532, 17.685], [-13.619, 8.923, 17.698], [-14.682, 6.313, 17.73], [-16.607, 8.024, 17.706], [-12.109, 9.328, 19.972], [-11.229, 4.992, 19.972], [-13.169, 6.726, 19.972], [-14.229, 4.125, 19.972], [-15.109, 8.461, 19.972], [-16.169, 5.859, 19.972], [-10.169, 7.594, 19.972], [-7.788, 3.692, 22.207], [-9.729, 5.426, 22.207], [-11.669, 7.16, 22.207], [-12.729, 4.559, 22.207], [-13.609, 8.894, 22.207], [-14.669, 6.293, 22.207], [-16.609, 8.027, 22.207]]}, "run_times": ["search of a film's placings with PET-MAD (60 atoms): 39 s on 16 vCPUs (Intel Xeon).", "r²SCAN+rVV10 relaxation of a slab, 5 runs (28 to 60 atoms): 29 to 183 s each on 16 vCPUs (AMD EPYC, Intel Xeon).", "r²SCAN+rVV10 levels of a slab (60 atoms): 44 s on 16 vCPUs (Intel Xeon)."]}